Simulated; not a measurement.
{"series": "Ions by the loss of X from Mn(EtCp)X, in the gas", "what_changes": "the ligand X", "about": "These values are gathered from the members' own records, and the series may have further members that aren't given here. A pair of members is compared in the methods that have both. The methods disagree on it if two put it in opposite orders, each by more than any stated margin, and it's otherwise too close to tell if one is within that margin. Signs are counted likewise. A percentage is null where the mean size is within the margin. Agreement between methods doesn't show that they're right.", "quantities": [{"quantity": "the threshold at 0 K of dissociative attachment, with the electron on what is lost, in eV", "methods_and_checks": ["A threshold is the least energy that an electron has to bring for the parts at rest, with no barrier or resonance calculated, and a negative one means that the step gives out energy. Single points in PySCF, in a triple-zeta basis with diffuse functions (quadruple zeta for CCSD(T)), on ωB97X-D3(BJ) structures, with a shared spin–orbit shift and, unless the value is vertical, zero-point energy. A member may never have been made. Each ion has the lowest form that any start reached. Other isomers weren't searched for, and may lie lower. Thresholds of attachment aren't checked against measurements."], "members": [{"member": "e⁻ + Mn(EtCp)2 → Mn(EtCp) + EtCp⁻ (X = EtCp, ethylcyclopentadienyl)", "note": "The methods disagree on the spin of Mn(EtCp)2: the sextet is lower in PBE0-D3(BJ) and B2GP-PLYP-D3(BJ), by up to 0.19 eV. The relaxed Mn(EtCp)2 is taken as the doublet in every method.", "ωB97M-V": 1.47, "PBE0-D3(BJ)": 0.94, "r²SCAN-D4": 1.39, "B2GP-PLYP-D3(BJ)": 1.16}, {"member": "e⁻ + Mn(EtCp)(OH) → Mn(EtCp) + OH⁻ (X = OH, hydroxo)", "ωB97M-V": 2.58, "PBE0-D3(BJ)": 2.48, "r²SCAN-D4": 2.44, "B2GP-PLYP-D3(BJ)": 2.43}], "agreement": {"margin": 0.05, "all methods": {"on_each_member's_sign": {"agree": 2, "disagree": 0}, "on_each_pair's_order": {"agree": 1, "disagree": 0}}, "PBE0-D3(BJ) against ωB97M-V": {"on_each_member's_sign": {"agree": 2, "disagree": 0}, "on_each_pair's_order": {"agree": 1, "disagree": 0}, "mean_difference": -0.315, "mean_absolute_difference_as_percent_of_the_mean_size": 15.6, "mean_absolute_difference_in_changes_between_members_as_percent_of_their_mean_size": 38.7}, "r²SCAN-D4 against ωB97M-V": {"on_each_member's_sign": {"agree": 2, "disagree": 0}, "on_each_pair's_order": {"agree": 1, "disagree": 0}, "mean_difference": -0.11, "mean_absolute_difference_as_percent_of_the_mean_size": 5.4, "mean_absolute_difference_in_changes_between_members_as_percent_of_their_mean_size": 5.4}, "B2GP-PLYP-D3(BJ) against ωB97M-V": {"on_each_member's_sign": {"agree": 2, "disagree": 0}, "on_each_pair's_order": {"agree": 1, "disagree": 0}, "mean_difference": -0.23, "mean_absolute_difference_as_percent_of_the_mean_size": 11.4, "mean_absolute_difference_in_changes_between_members_as_percent_of_their_mean_size": 14.4}}}, {"quantity": "the threshold at 0 K of dissociative ionisation, in eV", "methods_and_checks": ["A threshold is the least energy that an electron has to bring for the parts at rest, with no barrier or resonance calculated, and a negative one means that the step gives out energy. Single points in PySCF, in a triple-zeta basis with diffuse functions (quadruple zeta for CCSD(T)), on ωB97X-D3(BJ) structures, with a shared spin–orbit shift and, unless the value is vertical, zero-point energy. A member may never have been made. Each ion has the lowest form that any start reached. Other isomers weren't searched for, and may lie lower. The check that follows covers only the members that are marked as within it. On 16 measured thresholds of dissociative ionisation (of halomethanes, three hydrides and three carbonyls), ωB97M-V is off by a mean of 0.25 eV (2.1%), which passes the limit of 3% that was set beforehand, as do its trends."], "members": [{"member": "e⁻ + Mn(EtCp)2 → Mn(EtCp)⁺ + EtCp + 2 e⁻ (X = EtCp, ethylcyclopentadienyl)", "note": "The methods disagree on the spin of Mn(EtCp)2: the sextet is lower in PBE0-D3(BJ) and B2GP-PLYP-D3(BJ), by up to 0.19 eV. The relaxed Mn(EtCp)2 is taken as the doublet in every method.", "ωB97M-V": 9.55, "PBE0-D3(BJ)": 9.08, "r²SCAN-D4": 9.61, "B2GP-PLYP-D3(BJ)": 9.46}, {"member": "e⁻ + Mn(EtCp)(OH) → Mn(EtCp)⁺ + OH + 2 e⁻ (X = OH, hydroxo)", "ωB97M-V": 10.71, "PBE0-D3(BJ)": 10.58, "r²SCAN-D4": 10.7, "B2GP-PLYP-D3(BJ)": 10.75}], "agreement": {"margin": 0.05, "all methods": {"on_each_member's_sign": {"agree": 2, "disagree": 0}, "on_each_pair's_order": {"agree": 1, "disagree": 0}}, "PBE0-D3(BJ) against ωB97M-V": {"on_each_member's_sign": {"agree": 2, "disagree": 0}, "on_each_pair's_order": {"agree": 1, "disagree": 0}, "mean_difference": -0.3, "mean_absolute_difference_as_percent_of_the_mean_size": 3.0, "mean_absolute_difference_in_changes_between_members_as_percent_of_their_mean_size": 29.3}, "r²SCAN-D4 against ωB97M-V": {"on_each_member's_sign": {"agree": 2, "disagree": 0}, "on_each_pair's_order": {"agree": 1, "disagree": 0}, "mean_difference": 0.025, "mean_absolute_difference_as_percent_of_the_mean_size": 0.3, "mean_absolute_difference_in_changes_between_members_as_percent_of_their_mean_size": 6.0}, "B2GP-PLYP-D3(BJ) against ωB97M-V": {"on_each_member's_sign": {"agree": 2, "disagree": 0}, "on_each_pair's_order": {"agree": 1, "disagree": 0}, "mean_difference": -0.025, "mean_absolute_difference_as_percent_of_the_mean_size": 0.6, "mean_absolute_difference_in_changes_between_members_as_percent_of_their_mean_size": 11.2}}}, {"quantity": "the threshold at 0 K of dissociative attachment, with the electron on what remains, in eV", "methods_and_checks": ["A threshold is the least energy that an electron has to bring for the parts at rest, with no barrier or resonance calculated, and a negative one means that the step gives out energy. Single points in PySCF, in a triple-zeta basis with diffuse functions (quadruple zeta for CCSD(T)), on ωB97X-D3(BJ) structures, with a shared spin–orbit shift and, unless the value is vertical, zero-point energy. A member may never have been made. Each ion has the lowest form that any start reached. Other isomers weren't searched for, and may lie lower. Thresholds of attachment aren't checked against measurements."], "members": [{"member": "e⁻ + Mn(EtCp)2 → Mn(EtCp)⁻ + EtCp (X = EtCp, ethylcyclopentadienyl)", "note": "The methods disagree on the spin of Mn(EtCp)2: the sextet is lower in PBE0-D3(BJ) and B2GP-PLYP-D3(BJ), by up to 0.19 eV. The relaxed Mn(EtCp)2 is taken as the doublet in every method.", "ωB97M-V": 2.35, "PBE0-D3(BJ)": 2.01, "r²SCAN-D4": 2.64, "B2GP-PLYP-D3(BJ)": 2.1}, {"member": "e⁻ + Mn(EtCp)(OH) → Mn(EtCp)⁻ + OH (X = OH, hydroxo)", "ωB97M-V": 3.5, "PBE0-D3(BJ)": 3.51, "r²SCAN-D4": 3.72, "B2GP-PLYP-D3(BJ)": 3.38}], "agreement": {"margin": 0.05, "all methods": {"on_each_member's_sign": {"agree": 2, "disagree": 0}, "on_each_pair's_order": {"agree": 1, "disagree": 0}}, "PBE0-D3(BJ) against ωB97M-V": {"on_each_member's_sign": {"agree": 2, "disagree": 0}, "on_each_pair's_order": {"agree": 1, "disagree": 0}, "mean_difference": -0.165, "mean_absolute_difference_as_percent_of_the_mean_size": 6.0, "mean_absolute_difference_in_changes_between_members_as_percent_of_their_mean_size": 30.4}, "r²SCAN-D4 against ωB97M-V": {"on_each_member's_sign": {"agree": 2, "disagree": 0}, "on_each_pair's_order": {"agree": 1, "disagree": 0}, "mean_difference": 0.255, "mean_absolute_difference_as_percent_of_the_mean_size": 8.7, "mean_absolute_difference_in_changes_between_members_as_percent_of_their_mean_size": 6.1}, "B2GP-PLYP-D3(BJ) against ωB97M-V": {"on_each_member's_sign": {"agree": 2, "disagree": 0}, "on_each_pair's_order": {"agree": 1, "disagree": 0}, "mean_difference": -0.185, "mean_absolute_difference_as_percent_of_the_mean_size": 6.3, "mean_absolute_difference_in_changes_between_members_as_percent_of_their_mean_size": 11.3}}}]}